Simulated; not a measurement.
{"formula": "K2Hg(CN)4", "space_group": "Fd-3m", "property": "relaxed structure and ground state", "method": {"name": "LDA", "program": "dft", "in_general": "The crystal is relaxed with density functional theory in a plane-wave PAW code, using LDA, the local density approximation, with spin. DFT starts from a learned potential's guess (PET-MAD or PET-OMat) where that lies near the starting structure, and from the starting structure too where the guess goes far. A few collinear magnetic orders are tried wherever a moment survives, and the relaxation keeps the starting symmetry unless such an order lowers it. All this is at 0 K, for perfectly ordered crystals, without zero-point energy, spin–orbit coupling, a Hubbard U or long-range dispersion forces.", "caveats": ["Its PAW files were made for PBE, and in tests two programs' LDA formation energies typically differed by 0.01 eV per atom, and by 0.02 in oxides."]}, "values": {"volume_Å3_per_atom": 21.84, "density_g_per_cm3": 2.65, "formation_energy_eV_per_atom": 0.063, "band_gap_eV": 5.72, "least_direct_gap_eV": 5.78, "magnetic_order": "none"}, "structure": {"origin_choice": 2, "cell": {"a": 12.434}, "sites": [["K", "16c", 0, 0, 0], ["Hg", "8b", 0.375, 0.375, 0.375], ["C", "32e", 0.2761, 0.2761, 0.2761], ["N", "32e", 0.2222, 0.2222, 0.2222]], "relaxed_in": "LDA", "starting_structure": "a calculated one from the Materials Project", "before_relaxation": {"space_group": "Fd-3m", "origin_choice": 2, "cell": {"a": 13.026}, "sites": [["K", "16c", 0, 0, 0], ["Hg", "8b", 0.375, 0.375, 0.375], ["C", "32e", 0.2771, 0.2771, 0.2771], ["N", "32e", 0.2251, 0.2251, 0.2251]]}}, "notes_on_the_results": {"notes": ["Relaxed K₂Hg(CN)₄: space group Fd-3m, 22 atoms in the primitive cell, 21.84 Å³ per atom, 2.65 g/cm³", "Neighbours: K has 6 N at 2.81 Å. Hg has 4 C at 2.13 Å [HgC₄ tetrahedron]. C has 1 N at 1.16 Å and 1 Hg at 2.13 Å (N–C–Hg 180°). N has 1 C at 1.16 Å and 3 K at 2.81 Å.", "Formation energy: 0.063 eV per atom, from bcc K (space group Im-3m), solid Hg (space group R-3m), graphite (space group P6_3/mmc) and N₂ molecules.", "Magnetism: no moments survive from a start with parallel spins.", "Band gap (LDA): 5.72 eV, indirect, from X to Γ. The least direct gap is 5.78 eV, at X."]}, "run_times": {"this_calculation": ["The learned potential PET-MAD, first guess at the structure, which DFT may not use (22 atoms): 12 s on 4 vCPUs (Intel Xeon).", "LDA single point, 2 runs (22 atoms): 8 s (5×5×5 k-mesh) and 10 s (3×3×3 k-mesh, spin-polarised) on 4 vCPUs (AMD EPYC).", "LDA relaxation (22 atoms, 3×3×3 k-mesh, 6 steps): 11 s on 4 vCPUs (AMD EPYC).", "LDA single point with band energies, 3 runs (22 atoms, 3×3×3 k-mesh): from 6 s (bands at 6 k-points) to 11 s (bands at 22 k-points) on 4 vCPUs (AMD EPYC), summing to 26 s.", "Together these used 4.5 vCPU-minutes."]}}